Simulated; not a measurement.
{"formula": "PbLaAgTe3", "space_group": "P2_1/m", "property": "electric field gradients and quadrupole couplings", "method": {"name": "r²SCAN+rVV10", "program": "dft", "known_error": "In our tests on 74 crystals, 83 quadrupole couplings of various elements lay typically 10% from the measured ones, and within 25% four times in five, though small ones can be far off."}, "notes": ["The gradients are for atoms at rest. Vzz is the tensor's principal value of largest size. A coupling is the size of eQVzz/h, for the isotope's tabulated quadrupole moment Q (Stone, IAEA, INDC(NDS)-0833, 2021). A site's number counts its element's sites in the structure's order.", "Spin–orbit coupling is left out, which can move the gradients at and beside Pb and Te. In our tests it moved some heavy elements' by next to nothing, and Bi's in Bi₂Se₃ by over half.", "We haven't compared a gradient at Pb with measurement, so the known error doesn't cover it.", "The remaining notes are on the crystal's structure and ground state.", "r²SCAN+rVV10 puts Cu's and Ag's filled d levels too high, so such a compound's gap is typically 0.6 to 1.1 eV too narrow, and can close.", "With spin–orbit coupling a gap in r²SCAN+rVV10 is usually too narrow, so it needn't be nearer the real one than the gap without."], "structure": {"cell": {"a": 9.228, "b": 4.383, "c": 9.811, "beta": 102.24}, "sites": [["Ag", "2e", 0.0776, 0.25, 0.0776], ["Pb", "2e", 0.6622, 0.25, 0.6602], ["La", "2e", 0.1746, 0.25, 0.738], ["Te", "2e", 0.0887, 0.25, 0.3734], ["Te", "2e", 0.5895, 0.25, 0.3333], ["Te", "2e", 0.7563, 0.25, 0.0044]], "relaxed_in": "r²SCAN+rVV10", "starting_structure": "a calculated one from the Alexandria database"}, "values": {"sites": {"Ag": {"Vzz_1e21_V_per_m2": 1.87, "asymmetry": 0.48}, "Pb": {"Vzz_1e21_V_per_m2": -11.8, "asymmetry": 0.21}, "La": {"Vzz_1e21_V_per_m2": -5.56, "asymmetry": 0.2, "Vzz_axis": "along b", "isotope": "139La", "quadrupole_coupling_size_MHz": 27.7, "highest_NQR_line_MHz": 5.9}, "Te1": {"Vzz_1e21_V_per_m2": 9.6, "asymmetry": 0.03}, "Te2": {"Vzz_1e21_V_per_m2": 5.21, "asymmetry": 0.57}, "Te3": {"Vzz_1e21_V_per_m2": 14.1, "asymmetry": 0.48}}}, "ground_state": {"method": "r²SCAN+rVV10", "program": "dft", "energy_above_hull_meV_per_atom": 35, "magnetic_order": "none"}, "run_times": {"this_property": ["r²SCAN+rVV10 single point with electric field gradients (12 atoms, 100 k-points): 15 s on 16 vCPUs (Intel Xeon)."]}}